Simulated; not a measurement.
{"formula": "Lu5Ge3", "space_group": "P6_3/mcm", "property": "relaxed structure and ground state", "method": {"name": "BLYP", "program": "dft", "in_general": "The crystal is relaxed with density functional theory in a plane-wave PAW code, using BLYP, a GGA functional, with spin. DFT starts from a learned potential's guess (PET-MAD or PET-OMat) where that lies near the starting structure, and from the starting structure too where the guess goes far. A few collinear magnetic orders are tried wherever a moment survives, and the relaxation keeps the starting symmetry unless such an order lowers it. All this is at 0 K, for perfectly ordered crystals, without zero-point energy, spin–orbit coupling, a Hubbard U or long-range dispersion forces."}, "values": {"volume_Å3_per_atom": 24.06, "density_g_per_cm3": 9.43, "formation_energy_eV_per_atom": -0.684, "band_gap_eV": 0.0, "magnetic_order": "none"}, "structure": {"cell": {"a": 8.372, "c": 6.344}, "sites": [["Lu", "4d", "1/3", "2/3", 0], ["Lu", "6g", 0.2397, 0, 0.25], ["Ge", "6g", 0.6071, 0, 0.25]], "relaxed_in": "BLYP", "starting_structure": "a calculated one from the Materials Project", "before_relaxation": {"space_group": "P6_3/mcm", "cell": {"a": 8.233, "c": 6.204}, "sites": [["Lu", "4d", "1/3", "2/3", 0], ["Lu", "6g", 0.2412, 0, 0.25], ["Ge", "6g", 0.6064, 0, 0.25]]}}, "notes_on_the_results": {"notes": ["Relaxed Lu₅Ge₃: space group P6_3/mcm, 16 atoms in the primitive cell, 24.06 Å³ per atom, 9.43 g/cm³", "Neighbours: Lu1 has 6 Ge at 3.03 Å and 8 Lu (2 at 3.17 and 6 at 3.62 Å). Lu2 has 5 Ge (2 at 2.87, 1 at 3.08 and 2 at 3.42 Å) and 6 Lu (2 at 3.48 and 4 at 3.62 Å). Ge has 9 Lu at 2.87 to 3.42 Å. The shortest Ge–Ge distance is 3.64 Å.", "Formation energy: −0.684 eV per atom, from hcp Lu (space group P6_3/mmc) and Ge (space group Fd-3m).", "Magnetism: no moments. No lower state came from starting with parallel or opposed spins.", "Band gap (BLYP): none, so it is a metal. The density of states at the Fermi level, averaged over about 0.1 eV, is 0.48 per eV per atom."]}, "run_times": {"this_calculation": ["BLYP single point, 9 runs (16 atoms): from 13 s (150 k-points, light settings) to 32 s (150 k-points, spin-polarised, light settings) on 4 vCPUs (AMD EPYC), summing to 3.4 min.", "BLYP single point, 2 runs (32 atoms, 75 k-points, spin-polarised, light settings): 25 to 26 s each on 16 vCPUs (AMD EPYC).", "BLYP relaxation (16 atoms, 150 k-points, 6 steps): 24 s on 16 vCPUs (Intel Xeon).", "BLYP single point with band energies (16 atoms, 150 k-points, bands at 78 k-points): 18 s on 16 vCPUs (AMD EPYC).", "Together these used 38 vCPU-minutes."]}}